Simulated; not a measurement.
{"formula": "Nb2VSe4", "space_group": "C2/m", "property": "Bader charges", "method": {"name": "r²SCAN, with Bader's analysis of the density", "program": "our DFT code", "known_error": "In our tests on over 100 crystals, our DFT code's and VASP's mean charges of an element differed by 0.01 e in the median, and by about 0.3 e at most, in perchlorates, where our DFT code's match a calculation with all the electrons."}, "notes": ["Sites are numbered by element in the order of the structure's list, and are given only where an element's atoms differ by 0.05 e or more.", "A Bader charge is not an oxidation state: in a salt it's usually smaller, and in an alloy it also counts how the atoms share the space.", "Our own script averages the atoms' charges, and gives any maximum of the density on a bond between two like atoms of a non-metal or metalloid to those atoms.", "Electrons between the atoms, as in an electride, count as an atom's unless the density has a maximum there.", "The remaining notes are on the crystal's structure and ground state.", "Without a U, r²SCAN can turn an insulating sulfide or selenide with moments into a metal, as r²SCAN did GaV₄S₈ in our tests, though most such metals had no gap in HSE06 either.", "r²SCAN can give a metal moments that are too large, or that the real one lacks, and can choose the wrong order."], "caution": "The crystal's structure or ground state is in some doubt; see the notes after the results.", "structure": {"cell": {"a": 13.822, "b": 3.533, "c": 6.338, "beta": 115.88}, "sites": [["Nb", "4i", 0.2563, 0, 0.321], ["V", "2a", 0, 0, 0], ["Se", "4i", 0.1024, 0, 0.447], ["Se", "4i", 0.3632, 0, 0.022]], "relaxed_in": "r²SCAN", "starting_structure": "a calculated one from the Materials Project"}, "values": {"mean_charges_e": {"Nb": 1.31, "V": 1.28, "Se": -0.97}, "charges_of_unlike_sites_e": {"Se1": -0.91, "Se2": -1.04}, "mean_basin_volumes_Å3": {"Nb": 14.4, "V": 11.3, "Se": 24.8}}, "ground_state": {"method": "r²SCAN", "program": "our DFT code", "energy_above_hull_meV_per_atom": 16, "magnetic_order": "antiferromagnetic"}, "notes_on_the_results": {"notes": ["The remaining notes are on the crystal's structure and ground state.", "In its magnetic order, a distortion shifts atoms by up to 0.01 Å, which is averaged out in the structure that is given."]}, "run_times": {"this_property": ["Our DFT code, r²SCAN single point with Bader charges (14 atoms, 336 k-points, spin-polarised): 63 s on 16 vCPUs (AMD EPYC)."]}}